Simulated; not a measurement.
{"formula": "Ni6SnTe2", "space_group": "I4mm", "property": "Bader charges", "method": {"name": "r²SCAN, with Bader's analysis of the density", "program": "our DFT code", "known_error": "In our tests on over 100 crystals, our DFT code's and VASP's mean charges of an element differed by 0.01 e in the median, and by about 0.3 e at most, in perchlorates, where our DFT code's match a calculation with all the electrons."}, "notes": ["Sites are numbered by element in the order of the structure's list, and are given only where an element's atoms differ by 0.05 e or more.", "A Bader charge is not an oxidation state: in a salt it's usually smaller, and in an alloy it also counts how the atoms share the space.", "Our own script averages the atoms' charges, and gives any maximum of the density on a bond between two like atoms of a non-metal or metalloid to those atoms.", "Electrons between the atoms, as in an electride, count as an atom's unless the density has a maximum there.", "The values leave out spin–orbit coupling."], "caution": "The crystal's structure or ground state is in some doubt; see the notes after the results.", "values": {"mean_charges_e": {"Ni": -0.06, "Sn": 0.53, "Te": -0.07}, "charges_of_unlike_sites_e": {"Ni1": -0.15, "Ni2": 0.08, "Ni3": -0.06, "Ni4": -0.09}, "mean_basin_volumes_Å3": {"Ni": 12.0, "Sn": 15.2, "Te": 24.4}}, "structure": {"cell": {"a": 3.77, "c": 19.149}, "sites": [["Ni", "2a", 0, 0, 0], ["Ni", "2a", 0, 0, 0.307], ["Ni", "4b", 0, 0.5, 0.0929], ["Ni", "4b", 0, 0.5, 0.4053], ["Sn", "2a", 0, 0, 0.4984], ["Te", "2a", 0, 0, 0.1763], ["Te", "2a", 0, 0, 0.8161]], "relaxed_in": "r²SCAN", "starting_structure": "a calculated one from the Materials Project"}, "ground_state": {"method": "r²SCAN", "program": "our DFT code", "energy_above_hull_meV_per_atom": 38, "magnetic_order": "ferromagnetic", "kind_of_order_is_decided_in_this_method": false}, "notes_on_the_results": {"notes": ["The remaining notes are on the crystal's structure and ground state.", "The magnetic order is undecided, since the lowest states are too close to rank with confidence. DFT often gives a metal weak moments that the real one lacks, so this one's may not be real."]}, "run_times": {"this_property": ["Our DFT code, r²SCAN single point with Bader charges (9 atoms, 784 k-points, spin-polarised): 1.8 min on 16 vCPUs (AMD EPYC)."]}}